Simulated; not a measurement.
{"formula": "KTiO(AsO4)", "space_group": "Pna2_1", "property": "relaxed structure and ground state", "method": {"name": "HSEsol", "program": "dft", "in_general": "The crystal is relaxed with density functional theory in a plane-wave PAW code, using HSEsol, a hybrid of PBEsol with a quarter of exact exchange at short range, with spin. DFT starts from a learned potential's guess (PET-MAD or PET-OMat) where that lies near the starting structure, and from the starting structure too where the guess goes far. A few collinear magnetic orders are tried wherever a moment survives, and the relaxation keeps the starting symmetry unless such an order lowers it. All this is at 0 K, for perfectly ordered crystals, without zero-point energy, spin–orbit coupling, a Hubbard U or long-range dispersion forces. Here r²SCAN relaxes each crystal first and searches its magnetic orders. HSEsol then relaxes it again on a coarser k-mesh, and its energy is corrected to the usual mesh by the change that r²SCAN shows between the two. In HSE06, where we tested it, that leaves an error of about 2 meV per atom in an insulator, and up to 20 in a metal. Where both functionals give a crystal no moments and a gap of over 0.15 eV, and r²SCAN shows that the coarser mesh displaces its structure, that is corrected in the same way.", "caveats": ["HSEsol keeps HSE06's screening length, which HSE06's authors chose partly by its agreement with 13 solids' measured band gaps, and this crystal may have been among them."]}, "values": {"volume_Å3_per_atom": 14.23, "density_g_per_cm3": 3.53, "formation_energy_eV_per_atom": -2.314, "band_gap_eV": 4.98, "least_direct_gap_eV": 4.98, "magnetic_order": "none"}, "structure": {"cell": {"a": 13.041, "b": 6.532, "c": 10.691}, "sites": [["K", "4a", 0.1086, 0.2024, 0], ["K", "4a", 0.1269, 0.7786, 0.2567], ["Ti", "4a", 0.1274, 0.5069, 0.5593], ["Ti", "4a", 0.2456, 0.7669, 0.8114], ["As", "4a", 0.0022, 0.3324, 0.3037], ["As", "4a", 0.181, 0.0091, 0.5527], ["O", "4a", 0.0066, 0.5356, 0.6696], ["O", "4a", 0.0136, 0.5007, 0.4187], ["O", "4a", 0.099, 0.8231, 0.8263], ["O", "4a", 0.1065, 0.1836, 0.2857], ["O", "4a", 0.1065, 0.2103, 0.582], ["O", "4a", 0.1076, 0.8077, 0.5177], ["O", "4a", 0.2172, 0.5633, 0.6755], ["O", "4a", 0.2198, 0.4555, 0.4257], ["O", "4a", 0.2391, 0.5409, 0.9304], ["O", "4a", 0.2415, 0.4677, 0.1751]], "relaxed_in": "HSEsol", "starting_structure": "a measured one from the Crystallography Open Database", "before_relaxation": {"space_group": "Pna2_1", "cell": {"a": 13.13, "b": 6.581, "c": 10.781}, "sites": [["K", "4a", 0.1075, 0.1977, 0], ["K", "4a", 0.1227, 0.7802, 0.2568], ["Ti", "4a", 0.1256, 0.5058, 0.5689], ["Ti", "4a", 0.2472, 0.7678, 0.819], ["As", "4a", 0.0019, 0.3304, 0.3113], ["As", "4a", 0.1814, 0.0065, 0.5592], ["O", "4a", 0.0066, 0.5341, 0.6784], ["O", "4a", 0.0129, 0.4948, 0.4274], ["O", "4a", 0.0988, 0.8262, 0.8311], ["O", "4a", 0.1061, 0.1822, 0.2926], ["O", "4a", 0.1057, 0.2065, 0.5872], ["O", "4a", 0.1081, 0.8057, 0.5229], ["O", "4a", 0.2177, 0.5555, 0.6813], ["O", "4a", 0.2206, 0.4569, 0.4313], ["O", "4a", 0.238, 0.5414, 0.9376], ["O", "4a", 0.2404, 0.4648, 0.18]]}}, "measured": ["Measured at an unlisted temperature: a = 13.130 Å, b = 6.581 Å and c = 10.781 Å (Mayo et al., Acta Crystallographica B, 1994; COD 2101228). The relaxed volume is 2.2% smaller. In the measured cell, the relaxed fractional coordinates put every atom within 0.09 Å of its measured place."], "notes_on_the_results": {"notes": ["Relaxed KTiO(AsO₄): space group Pna2_1, 64 atoms in the primitive cell, 14.23 Å³ per atom, 3.53 g/cm³", "Neighbours: K1 has 9 O at 2.66 to 3.10 Å. K2 has 9 O (8 at 2.67 to 3.07 and 1 at 3.57 Å) [3 more O at 3.91 to 4.00 Å]. Ti1 and Ti2 have 6 O at 1.75 to 2.11 Å [TiO₆ octahedron, uneven bonds, angles 77 to 102°]. As1 and As2 have 4 O at 1.66 to 1.68 Å [AsO₄ tetrahedron, angles 105 to 114°]. O1, O2, O6 and O9 have 1 As at 1.66 to 1.68 Å, 1 Ti at 1.95 to 2.11 Å (As–O–Ti 125 to 130°) and 2 K at 2.66 to 3.07 Å. O3 has 1 As at 1.68 Å, 1 Ti at 1.95 Å (As–O–Ti 130°) and 1 K at 3.10 Å. O4 and O10 have 1 As at 1.68 Å, 1 Ti at 1.97 to 2.02 Å (As–O–Ti 127 to 129°) and 2 K (1 at 2.67 to 2.68 and 1 at 3.06 to 3.08 Å). O5 has 1 As at 1.66 Å, 1 Ti at 1.97 Å (As–O–Ti 132°) and 1 K at 3.57 Å. O7 has 2 Ti at 1.75 and 2.00 Å (141° apart) and 2 K at 2.89 and 3.08 Å. O8 has 2 Ti at 1.79 and 1.90 Å (143° apart) and 2 K at 2.87 and 3.03 Å. The shortest K–As distance is 3.38 Å, Ti–Ti 3.50 Å, K–Ti 3.64 Å and K–K 3.91 Å.", "Formation energy: −2.314 eV per atom, from bcc K (space group Im-3m), ω-Ti (space group P6/mmm, ferrimagnetic in the lowest state that our search found in HSEsol, unlike the real metal; HSEsol puts this form 27 meV per atom lower than hcp Ti), black As (space group Cmce; HSEsol puts this form 19 meV per atom lower than grey As) and O₂ molecules.", "Magnetism: no moments.", "r²SCAN had relaxed the crystal to 14.58 Å³ per atom.", "Band gap (HSEsol): 4.98 eV, direct, at Γ. On this structure r²SCAN's gap is 3.77 eV, and direct."]}, "run_times": {"this_calculation": ["The learned potential PET-MAD, first guess at the structure, which DFT may not use (64 atoms): 21 s on 4 vCPUs (AMD EPYC).", "r²SCAN single point, 3 runs (64 atoms): from 25 s (12 k-points, spin-polarised) to 1.7 min (54 k-points) on 16 vCPUs, summing to 3.8 min.", "r²SCAN single point (64 atoms, 4 k-points): 41 s on 4 vCPUs (AMD EPYC).", "r²SCAN relaxation (64 atoms, 12 k-points, 7 steps): 35 s on 16 vCPUs (AMD EPYC).", "HSEsol relaxation (64 atoms, 4 k-points, 8 steps): 14 min on 32 vCPUs (AMD EPYC).", "r²SCAN single point with band energies, 2 runs (64 atoms, 12 k-points): 34 s (bands at 15 k-points) and 2.4 min (bands at 39 k-points) on 16 vCPUs.", "HSEsol single point with band energies (64 atoms, 8 k-points, bands at 1 k-point): 3.2 min on 32 vCPUs (AMD EPYC).", "Together these used 11 vCPU-hours."]}}